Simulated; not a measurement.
{"formula": "MgTiCuIn", "space_group": "P4mm", "property": "a calculation that gave no result", "of": {"calculation": "magnetocrystalline anisotropy", "settings": {"functional": "r2SCAN", "self-consistent": false}}, "method": {"name": "magnetocrystalline anisotropy, for the crystal as relaxed in r²SCAN", "program": "dft"}, "notes": ["The remaining notes are on the crystal's structure and ground state.", "r²SCAN can give a metal moments that are too large, or that the real one lacks, and can choose the wrong order."], "caution": "The crystal's structure or ground state is in some doubt; see the notes after the results.", "structure": {"cell": {"a": 3.05, "c": 7.575}, "sites": [["Mg", "1a", 0, 0, 0], ["Ti", "1a", 0, 0, 0.4157], ["Cu", "1b", 0.5, 0.5, 0.2138], ["In", "1b", 0.5, 0.5, 0.6974]], "relaxed_in": "r²SCAN", "starting_structure": "a calculated one from the Alexandria database"}, "ground_state": {"method": "r²SCAN", "program": "dft", "energy_above_hull_meV_per_atom": 42, "magnetic_order": "ferromagnetic", "kind_of_order_is_decided_in_this_method": false}, "notes_on_the_results": {"notes": ["The anisotropy is not settled, since the spins' response to spin–orbit coupling could not be solved.", "The remaining notes are on the crystal's structure and ground state.", "The magnetic order is undecided, since the lowest states are too close to rank with confidence."]}, "run_times": {"this_calculation": ["r²SCAN single point with force-theorem magnetic anisotropy, stopped by an error (4 atoms, 576 k-points, spin-polarised): 24 s on 16 vCPUs (AMD EPYC)."]}}